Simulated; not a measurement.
{"formula": "MgIrP", "space_group": "P2_1/c", "property": "surface energy and work function", "of": {"face": "(0 0 1)", "termination": "P, with Mg at 0.53 Å beneath it as cut"}, "method": {"name": "r²SCAN on a slab", "program": "dft", "known_error": "In our r²SCAN tests, work functions were 0.2 eV too low on average and up to 0.7 (37 faces of 16 crystals), and five elements' mean surface energies within 21% of measurement; compounds' are untested."}, "notes": ["The surface stress is rough: in our test on one face of a metal, it went from 0.8 to 1.9 N/m with the mesh and the thickness.", "The cut breaks 21.8 Mg–P (2.82 to 2.95 Å), 14.5 Mg–Ir (2.77 to 3.13 Å), 7.3 Ir–P (2.28 Å), 3.6 Ir–Ir (2.88 Å), 3.6 Mg–Mg (3.01 Å) and 3.6 P–P (2.32 Å) bonds per nm², for the two new faces together.", "The slab is bare and stoichiometric. A learned potential (PET-OMat) chose its cut and starting positions, from which r²SCAN relaxed it. A reconstruction may have been missed, and no other thickness was tried.", "The values leave out spin–orbit coupling."], "values": {"surface_energy_J_per_m2": 1.45, "work_function_eV": 4.68, "tensile_surface_stress_averaged_over_directions_N_per_m": 2.1, "outer_atoms_move_out_from_slab_middle_A": {"P": 0.15}}, "structure": {"cell": {"a": 5.334, "b": 5.172, "c": 7.51, "beta": 116.39}, "sites": [["Mg", "4e", 0.2108, 0.1106, 0.3839], ["Ir", "4e", 0.3741, 0.6184, 0.3064], ["P", "4e", 0.2055, 0.6134, 0.5372]], "relaxed_in": "r²SCAN", "starting_structure": "a calculated one from the Open Quantum Materials Database", "slab": {"atoms": 24, "thickness_A": 13.5, "surface_cell": {"a": 5.17, "b": 5.33, "gamma": 90.0}}}, "ground_state": {"method": "r²SCAN", "program": "dft", "energy_above_hull_meV_per_atom": 27, "magnetic_order": "none"}, "run_times": {"this_property": ["The learned potential PET-OMat, first guess at the structure, which DFT may not use (12 atoms): 13 s on 4 vCPUs (Intel Xeon).", "The learned potential PET-OMat, screening and relaxations of candidate slabs, 3 runs (at most 112 atoms): from 47 s (1 face) to 3.6 min (16 faces) on 16 vCPUs (AMD EPYC), summing to 5.2 min.", "r²SCAN relaxation in a fixed cell, 3 runs (cell with vacuum): from 26 s (24 atoms, 42 k-points, 6 steps) to 42 s (24 atoms, 49 k-points, 7 steps) on 16 vCPUs, summing to 95 s.", "r²SCAN single point, 6 runs: from 19 s (12 atoms, 1,232 k-points) to 42 s (36 atoms, 88 k-points, cell with vacuum) on 16 vCPUs (AMD EPYC), summing to 2.5 min.", "Together these used 2.5 vCPU-hours.", "These runs were for 3 cuts of its faces together."]}}